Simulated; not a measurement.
{"formula": "MnGe2Cl6", "space_group": "C2/m", "property": "altermagnetism and spin splitting", "method": {"name": "r²SCAN+U+rVV10 (U = 1.7 eV on Mn)", "program": "dft", "known_error": "Its classing of a given order agreed with a second analysis for all 137 antiferromagnets in our tests, so it is as sure as the calculated order and structure."}, "notes": ["The remaining notes are on the crystal's structure and ground state.", "In our tests on five chlorides and bromides, the gap in r²SCAN with a U was up to 1.5 eV too narrow.", "r²SCAN+U+rVV10 can choose the wrong magnetic order, or give one to a crystal that really has none."], "caution": "The crystal's structure or ground state is in some doubt; see the notes after the results.", "values": {"is_altermagnet": false, "largest_spin_moment_within_a_sphere_μB": 4.43}, "structure": {"cell": {"a": 13.597, "b": 3.792, "c": 8.187, "beta": 86.94}, "sites": [["Mn", "2a", 0, 0, 0], ["Ge", "4i", 0.3822, 0, 0.6471], ["Cl", "4i", -0.034, 0, 0.296], ["Cl", "4i", 0.2388, 0, 0.3227], ["Cl", "4i", 0.375, 0, 0.9487]], "relaxed_in": "r²SCAN+U+rVV10 (U = 1.7 eV on Mn)", "starting_structure": "a calculated one from the Alexandria database"}, "ground_state": {"method": "r²SCAN+U+rVV10", "program": "dft", "energy_above_hull_meV_per_atom": 37, "magnetic_order": "antiferromagnetic"}, "notes_on_the_results": {"notes": ["In the calculated order, spins are opposed in all of the Mn–Mn pairs at 3.79 Å. The real crystal's pattern can be another.", "It isn't an altermagnet, since a translation takes one spin's atoms to the other's, which makes the two spins' bands the same at every k-point. None of the orders that were searched is one.", "The remaining notes are on the crystal's structure and ground state.", "The crystal's relaxation moved far from the starting structure."]}}